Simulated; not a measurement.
{"film": "amorphous In–Ga–Zn oxide (In:Ga:Zn = 3:1:2)", "defect": "one H in an oxygen vacancy", "method": "Plane-wave PAW DFT in VASP 6.6.1, with the potentials In_d, Ga_d_GW, Zn, O and H, at 450 eV, in a periodic amorphous cell of about 72 metal atoms, made self-consistent at the one k-point (¼, ¼, ¼). Each run begins with a rough one in PBEsol, which in a charged cell gives a BRMIX warning, as it starts from neutral atoms. Every run is a single point at a structure that r²SCAN relaxed in our DFT code, in a cell that a learned potential had quenched. A defect's structure is a minimum from a search about one site. It needn't be the lowest there, nor its charge the stable one. The cell has one defect for about 100 O, and a uniform background cancels any charge. Its O are matched to the perfect film's by the least movement, which also names any vacant site, and a distance from the defect is from the nearest of that site and its H. r²SCAN and LAK are meta-GGAs, and HSE06 is a screened hybrid. A quadrupole coupling, as NMR sees it, is C_Q = eQV_zz/h, where V_zz is the largest principal value in size of the electric field gradient at the nucleus, with the atoms at rest and no spin. η is that tensor's asymmetry, from 0 to 1, and near 1 the sign of C_Q means little. Q is 2.85783 for ²H, −25.58 for ¹⁷O, 772 for ¹¹⁵In, 107 for ⁷¹Ga and 122 for ⁶⁷Zn, in mb (Pyykkö, Mol. Phys. 116, 1328, 2018), the last good to 8%. The cores are frozen, so their polarisation is left out. The atoms described are any H, any hydroxyl's O, the nearest metal to any H on metal and, where electrons are trapped, the nearby metal or pair of metals whose spheres gain most s electrons in r²SCAN. Beside an H, those must also match the metals that hold the electrons in our DFT code. If that leaves no O or no metal, the most changed one is added, which is that within 4 Å whose 1s level the defect moves most, up or down. In, Ga and Zn count as bonded to O within 2.65, 2.35 and 2.5 Å, and to H within 2.45, 2.2 and 2.25, and H to O within 1.3.", "film's_making": "The film is modelled by 7 cubic, periodic and stoichiometric cells of 168 atoms, with no surface and no hydrogen of their own. A learned potential cooled each from a melt, at 10 K/ps from 1,900 to 700 K, at no pressure. 1 more of this film's cells was dropped for beginning to crystallise. r²SCAN relaxed the cells to zero pressure, though a cube keeps a shear stress of about 1 GPa, and aged them: it put a vacancy (neutral, and +2) or a proton at each O, or a hydride beside each metal atom, relaxed, undid that and relaxed again, and kept any form that was over 0.04 eV lower with no O–O or metal–metal bond. A wider search can still find lower ones. A sputtered or ALD film isn't made so, and its structure may differ.", "known_errors": "Against PySCF's r²SCAN with all electrons in 11 small molecules, the gradients at In, Ga and Zn were on average 10 to 12% too small with the usual potentials, and 2 to 4% with semicore ones, which free the next s and p shells. With either they were about 4% too small at O, and 3% too large at H. In four cells of amorphous InGaZnO₄, semicore potentials raised In's by 10%, Ga's by 9% and Zn's by 4%. No value here is corrected for that. In five defects' cells with the usual potentials, a cutoff of 600 eV or four k-points moved an element's in r²SCAN by under 1% on average. No larger cell was tried, and no second code has repeated a film.", "lab_check": "Against seven measured couplings of Zn, Ga and O in crystalline oxides and hydroxides, r²SCAN's median miss was 20%, which misses our bar of 15%, LAK's 20% and HSE06's 18%. r²SCAN's were 20 to 26% too small at three Ga, 43% at the one Zn, and up to 17% too large at three O. With semicore potentials, which we tried afterwards, its median miss was 18%. We found none at In or H, or in a film.", "series": "Quadrupole couplings: single H atoms in oxygen vacancies in amorphous In–Ga–Zn oxide (In:Ga:Zn = 3:1:2)", "cell": {"name": "cell 7, site 147", "atoms_with_no_defect": "In36 Ga12 Zn24 O96", "side_Å": 12.89, "film's_density_g/cm³": 6.19}, "charge": "+1", "hydrogen_is": "H on metal", "metals_about_the_vacant_site_in_the_perfect_film": "In3Ga", "atoms_within_4_Å_of_the_defect_or_described_below,_by_their_numbers_in_this_cell,_xyz_in_Å": "the vacant site: -0.34 -0.23 -0.18; H 167: 0.00 0.00 0.00; In 23: 0.55 1.43 -0.97; In 26: 1.21 -0.69 1.35; In 6: -1.96 -0.46 1.47; O 136: -1.08 1.49 1.80; O 111: 1.27 -0.30 -2.23; O 163: -2.45 -1.77 -0.10; O 115: -0.39 -1.85 2.00; Ga 39: -1.60 -2.34 -1.61; O 153: 2.43 -1.85 0.13; O 148: 1.81 1.11 2.21; O 117: 0.00 -3.13 -1.47; Zn 65: 1.68 -2.23 -1.69; O 150: -0.88 2.73 -1.67; O 114: 1.37 3.05 0.16; O 83: -1.61 -1.31 -3.16; O 143: -3.42 0.78 -1.49; Zn 67: -0.04 -0.22 -3.73; Zn 71: 0.26 2.00 3.11; O 89: -3.59 0.89 1.36; O 78: 1.92 2.40 -2.38", "nuclei": [{"nucleus": "²H of atom 167", "is": "an H on metal", "neighbours_(and_how_many_O_each_metal_has)": "In at 1.82 Å (4 O), In at 1.94 Å (4 O); nearest O at 2.58 and 2.58 Å", "C_Q_MHz": {"r²SCAN": 0.051, "LAK": 0.053, "HSE06": 0.053}, "η": {"r²SCAN": 0.58, "LAK": 0.57, "HSE06": 0.6}}, {"nucleus": "¹⁷O of atom 115", "is": "the most changed O within 4 Å", "neighbours_(and_how_many_O_each_metal_has)": "In at 2.08 Å (4 O), In at 2.17 Å (5 O), In at 2.33 Å (6 O), In at 2.35 Å (5 O)", "from_the_defect_Å": 2.71, "in_the_perfect_film": "In at 2.08 Å (5 O), In at 2.23 Å (6 O), In at 2.25 Å (6 O), In at 2.27 Å (5 O)", "moved_from_there_Å": 0.11, "in_the_perfect_film_in_r²SCAN": {"C_Q_MHz": 4.45, "η": 0.32}, "C_Q_MHz": {"r²SCAN": 4.99, "LAK": 4.61, "HSE06": 5.27}, "η": {"r²SCAN": 0.29, "LAK": 0.3, "HSE06": 0.29}}, {"nucleus": "¹¹⁵In of atom 23", "is": "the nearest metal to an H on metal", "neighbours": "O at 2.05, 2.13, 2.19 and 2.26 Å; H at 1.82 Å; nearest metal In at 3.03 Å", "from_the_defect_Å": 1.82, "in_the_perfect_film": "O at 2.07, 2.08, 2.13, 2.18 and 2.28 Å; nearest metal In at 3.04 Å", "moved_from_there_Å": 0.07, "in_the_perfect_film_in_r²SCAN": {"C_Q_MHz": -215, "η": 0.56}, "C_Q_MHz": {"r²SCAN": -214, "LAK": -212, "HSE06": -225}, "η": {"r²SCAN": 0.21, "LAK": 0.21, "HSE06": 0.2}}], "other_atoms_within_4_Å": {"columns": "the atom (and its neighbours), its distance from the defect in Å, C_Q in MHz in the perfect film in r²SCAN, the same here in r²SCAN, LAK and HSE06, and η here in r²SCAN", "rows": ["In 26 (4 O and 1 H, was 5 O) 1.94 117 -106 -105 -114 0.78", "In 6 (5 O, was 6 O) 2.31 -122 -155 -152 -164 0.61", "O 136 (InGaZn) 2.58 4.52 4.56 4.26 4.75 0.35", "O 111 (In2Zn2) 2.58 -1.52 -1.66 -1.63 -1.67 0.54", "O 163 (In2Ga) 2.61 3.57 4.69 4.39 4.93 0.70", "Ga 39 (4 O) 2.84 22.5 27.4 27.5 28.4 0.43", "O 153 (In2Zn2) 3.06 1.58 1.57 1.49 1.69 0.57", "O 148 (In3Zn, was In2Zn) 3.06 -3.18 2.89 2.65 3.06 0.94", "O 117 (InGaZn) 3.19 5.03 4.96 4.53 5.23 0.23", "Zn 65 (4 O) 3.22 14.6 12.9 13.0 13.2 0.42", "O 150 (In2Zn2) 3.32 2.19 2.58 2.43 2.74 0.93", "O 114 (In3Zn) 3.34 4.17 4.02 3.74 4.20 0.20", "O 83 (InGaZn2) 3.41 2.67 -3.54 -3.43 -3.62 0.80", "O 143 (InZn2) 3.49 3.71 4.30 3.94 4.52 0.56", "Zn 67 (4 O) 3.57 -14.4 -12.8 -13.0 -13.2 0.80", "Zn 71 (4 O) 3.71 32.6 32.4 33.0 32.7 0.29", "O 89 (In2GaZn) 3.76 -1.04 -0.95 -0.95 -0.96 0.86", "O 78 (In4Zn, was In3Zn) 3.89 -1.59 -1.59 -1.51 1.72 0.96"]}, "run_times": ["r²SCAN ground state, with core levels and field gradients, in VASP, 2 runs (168 atoms): 424 to 721 s each on 16 vCPUs (AMD EPYC).", "LAK ground state, with core levels and field gradients, in VASP (168 atoms): 575 s on 16 vCPUs (AMD EPYC).", "HSE06 ground state, with core levels and field gradients, in VASP (168 atoms): 2,096 s on 16 vCPUs (AMD EPYC)."]}